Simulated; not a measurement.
{"formula": "BaNb2O6", "space_group": "Pbam", "property": "barrier to an ion's migration", "of": {"ion": "O", "charge": -2, "mechanism": "vacancy", "path": "the easiest that leads in all three directions"}, "method": {"name": "r²SCAN in a supercell, on paths from nudged elastic bands in the learned potential PET-MAD", "program": "The DFT code, with UPET 0.3.1 and ASE 3.30 for the paths", "known_error": "For doubly charged ions in crystals without moments we have compared only four barriers with measurements, which plain r²SCAN missed by 0.1 to 0.3 eV, three of them too low."}, "notes": ["The barrier is the least energy, above the lowest form of one isolated vacancy, at which the hops that were found join into one network in three directions. The energy to make the vacancy, its binding to other defects, and zero-point motion are left out.", "The supercell has 72 atoms and repeats every 9.9 Å, with the crystal's lattice held. The vacancy is made by removing O²⁻, against a uniform background charge, so no polaron goes with it.", "The potential's own values come from structures that the learned potential PET-MAD relaxed and DFT didn't. The potential was trained on r²SCAN, and has no notion of charge.", "Within one search, any second potential only recalculates the energies, with no atom moved, and its figures aren't given here.", "An element's sites are numbered in the order in which the structure lists them.", "Fixed settings of the search for hops, unless a run says otherwise: BFGS relaxes the defect's forms to 0.015 eV/Å or for 150 steps, whichever comes first. A band starts with 5 to 9 images between its ends, and has springs of 1 eV/Å² and the improved tangent. FIRE moves it to 0.3 eV/Å or for 25 steps, and then, with its top image climbing and looser limits for the others, to 0.04 eV/Å or for 80 steps. A band that passes a resting place is split there. A top image that hasn't settled is then moved on its own, by BFGS. A hop is given up if its ends relax to other places, if over 0.12 eV/Å is left on its top image, or if an atom jumps over 2.2 Å between images. In a larger cell BFGS relaxes each form and saddle to 0.01 eV/Å or for 110 steps, with a saddle kept from moving along its band. Any band still running 120 minutes into the search is stopped, and so is any relaxation at 180 minutes.", "Fixed settings of DFT's correction of a hop: it takes up to 10 quasi-Newton steps, which start from the potential's force constants and move no atom over 0.2 Å. They end once the next is predicted to change the energy by under 0.02 eV, or 0.06 after the last that is allowed, and that change is added. A saddle whose first forces reach 0.15 eV/Å (rms) is also tested by a step off it, if any step is left.", "The remaining notes are on the crystal's structure and ground state.", "A measured crystal that otherwise matches it is reported with a distortion to a lower symmetry, which the calculated one lacks.", "In a wide-gap oxide of Ti, V, Nb, Ta, Mo or W, the gap in r²SCAN is typically 0 to 15% below the measured edge of absorption, by our tests."], "caution": "Some of these results are doubtful; see the notes after them.", "values": {"barrier_in_all_three_directions_eV": 0.68, "hops_calculated_in_DFT": [{"between": "O1 and O2", "length_Å": 2.82, "saddle_above_the_lowest_form_eV": 0.5}, {"between": "O1 and O2", "length_Å": 2.82, "saddle_above_the_lowest_form_eV": 0.5}, {"between": "O1 and O2", "length_Å": 2.69, "saddle_above_the_lowest_form_eV": 0.6}, {"between": "O1 and O2", "length_Å": 2.69, "saddle_above_the_lowest_form_eV": 0.61}, {"between": "O3 and O2", "length_Å": 2.82, "direction": "in the ab plane", "saddle_above_the_lowest_form_eV": 0.68}, {"between": "O3 and O2", "length_Å": 3.04, "direction": "in the ab plane", "saddle_above_the_lowest_form_eV": 0.73}, {"between": "O1 and O3", "length_Å": 2.88, "saddle_above_the_lowest_form_eV": 0.81}, {"between": "O1 and O3", "length_Å": 2.88, "saddle_above_the_lowest_form_eV": 0.81}], "energy_above_the_lowest_form_eV": {"O1": 0.0, "O3": 0.23, "O2": 0.28}, "neighbours_of_the_moving_ion": {"at_the_limiting_saddle": "1 Nb at 1.83 Å, 1 more Nb at 2.52 Å and 6 O at 2.65 to 3.00 Å", "nearest_other_atom_there": "Ba at 2.96 Å", "nearest_Nb_there_had_they_not_moved": "1.66 Å", "nearest_Nb_when_it_is_on_its_lattice_site": "2 at 1.87 to 2.14 Å"}, "by_the_learned_potential_alone": {"barrier_in_all_three_directions_without_size_correction_eV": null, "energies_along_the_limiting_hop_without_size_correction_eV": [0.02, 0.23, 0.43, 0.5, 0.54, 0.4, 0.19], "limiting_hop_bows_by_Å": 0.4}}, "structure": {"cell": {"a": 6.13, "b": 10.47, "c": 3.897}, "sites": [["Ba", "2a", 0, 0, 0], ["Nb", "4h", 0.0447, 0.3483, 0.5], ["O", "4g", 0.0925, 0.3483, 0], ["O", "4h", 0.1136, 0.8048, 0.5], ["O", "4h", 0.1955, 0.5397, 0.5]], "relaxed_in": "r²SCAN", "starting_structure": "a measured one from the Crystallography Open Database"}, "ground_state": {"method": "r²SCAN", "program": "dft", "energy_above_hull_meV_per_atom": 0, "magnetic_order": "none"}, "notes_on_the_results": {"notes": ["As the potential relaxes it in this supercell, without DFT, the vacancy is lowest at O1. It is 0.02 eV higher at O3 and 0.17 eV higher at O2.", "The path also needs 1 other kind of hop, with a lower saddle, which this calculation left to the potential.", "The barrier isn't corrected for the strain between the defect and its periodic copies, which is often worth 0.1 eV. The potential's correction, from a cell of 288 atoms (16.1 Å), wasn't applied, since the potential is too far from r²SCAN here. By a sum over point charges, the charge's interaction with its copies makes the barrier too high by about 0.4 eV divided by the static permittivity, which wasn't calculated.", "On the potential's vacancy and saddle, r²SCAN found forces of 0.20 eV/Å (rms). Relaxing them in r²SCAN moved atoms by up to 0.12 Å. That took 1 step for the vacancy and 1 step for the saddle.", "The easiest path, which crosses the crystal along c, takes 0.50 eV, by a calculation that rests partly on structures which only the potential relaxed.", "The potential's own barrier has no value, since the vacancy's forms shift against each other by 0.32 eV between supercells of 72 and 288 atoms. Taken as they stand, its energies give 0.54 eV in this supercell.", "The search follows a limited number of forms and hops, and can miss a lower path. Of 23 candidate hops, 9 were followed to a saddle.", "The remaining notes are on the crystal's structure and ground state.", "The crystal's relaxation began in space group P2_1/c with 18 atoms in the primitive cell, and ended within 0.03 Å of the higher symmetry of space group Pbam."]}, "run_times": {"this_property": ["The learned potential PET-MAD, relaxations and nudged elastic bands for a vacancy's hops (71 atoms, at least 9 paths, minima and saddles relaxed again with 287 atoms): 9.3 min on 16 vCPUs (AMD EPYC).", "The learned potential PET-MAD, finite-difference Hessian to precondition DFT's steps, 11 runs (71 atoms): 48 to 75 s each on 4 vCPUs (AMD EPYC), summing to 11 min.", "r²SCAN single point, 30 runs (71 atoms, 1 k-point, charged cell): 15 to 22 s each on 4 vCPUs (AMD EPYC), summing to 9.1 min.", "Together these used 3.8 vCPU-hours."]}}